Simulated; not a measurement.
{"formula": "Rb2Pu3Se6", "space_group": "C2/m", "property": "plasma frequency and Fermi velocity", "method": {"name": "r²SCAN+rVV10", "program": "The DFT code and BoltzTraP2 26.3.1", "known_error": "In our tests on 28 metals, its plasma frequencies missed the measured ones by 13% in the median and were mostly too high, most of all in the magnets Fe and FeSn, at 1.7 and 2.6 times the measured."}, "notes": ["BoltzTraP2 interpolated the bands from 438 irreducible k-points. The sums over the Fermi surface are at 300 K, without spin–orbit coupling. The plasma frequency is Drude's, unscreened. All electrons are taken to have one mean free path λ, which isn't calculated. Correlations that make electrons heavier are left out.", "In reality an actinide's 5f bands are much changed by spin–orbit coupling and by correlation, which are left out, so these figures are only a rough guide wherever those bands reach the Fermi level.", "These are the figures of the magnetic order that is given, and can change much with that order.", "The remaining notes are on the crystal's structure and ground state.", "A partly filled 5f shell has several states in r²SCAN, and a calculation can end in one that is up to 0.1 eV per atom above the lowest, with another gap and another ranking of the magnetic orders.", "r²SCAN puts the filled 5f levels of plutonium too high and the empty ones too low, which can close a gap, and then makes its magnetic order unreliable.", "r²SCAN+rVV10 can give a metal moments that are too large, or that the real one lacks, and can choose the wrong order."], "caution": "Some of these results are doubtful; see the notes after them.", "values": {"plasma_frequency_eV": 0.37, "rms_fermi_velocity_1e5_m_per_s": 0.63, "resistivity_times_mean_free_path_1e-16_ohm_m2": 312, "lowest_plasma_frequency_eV": 0.03, "highest_plasma_frequency_eV": 0.54, "resistivity_times_mean_free_path_along_best_axis_1e-16_ohm_m2": 160, "resistivity_times_mean_free_path_along_worst_axis_1e-16_ohm_m2": null, "spin_polarisation_of_current_percent": 100}, "structure": {"cell": {"a": 7.365, "b": 12.618, "c": 8.333, "beta": 106.48}, "sites": [["Rb", "4g", 0, 0.167, 0], ["Pu", "2c", 0, 0, 0.5], ["Pu", "4h", 0, 0.3347, 0.5], ["Se", "4i", 0.2676, 0, 0.3037], ["Se", "8j", 0.2312, 0.1696, 0.6924]], "relaxed_in": "r²SCAN+rVV10", "starting_structure": "a calculated one from the Alexandria database"}, "ground_state": {"method": "r²SCAN+rVV10", "program": "dft", "energy_above_hull_meV_per_atom": 18, "magnetic_order": "ferromagnetic"}, "notes_on_the_results": {"notes": ["The plasma frequency is 0.54 eV along a, 0.34 along b and 0.03 normal to the ab plane, with a root mean square of 0.37.", "The resistivity times λ is 160 × 10⁻¹⁶ Ω m² along a, 303 along b and 17000 normal to the ab plane, with a harmonic mean of 312. A product of over 999 isn't given as a value, since it is only rough, and the k-mesh's noise can make it far too low.", "The mean plasma frequency is 0.37 eV for the majority spin and 0.00 eV for the minority spin, which add in squares. In these sums the two spins have 0.43 and 0.00 states per eV and atom. With one relaxation time, the current's spin polarisation is 100%, in favour of the majority spin.", "A plasma frequency under 0.2 eV may be mostly the k-mesh's noise.", "The remaining notes are on the crystal's structure and ground state.", "The ground state's moments on plutonium are the spins alone, without the orbital moments that spin–orbit coupling brings. The real moments on plutonium, and their order, may be quite different, or they may vanish."]}, "run_times": {"this_property": ["r²SCAN+rVV10 single point with band energies, 5 runs (11 atoms, 288 k-points, spin-polarised): from 5.1 min to 5.9 min (both of those: bands at 320 k-points) on 16 vCPUs (Intel Xeon), summing to 27 min.", "BoltzTraP2, band interpolation and Boltzmann transport, 3 runs (11 atoms, 8 bands): from 3 s (63 irreducible k-points) to 4 s (160 irreducible k-points) on 4 vCPUs (AMD EPYC), summing to 10 s.", "Together these used 7.2 vCPU-hours."]}}